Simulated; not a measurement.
{"formula": "KAuTe3", "space_group": "C2/c", "property": "spin–orbit splittings at the band edges", "method": {"name": "r²SCAN with spin–orbit coupling", "program": "dft", "known_error": "In our tests on 11 semiconductors with no atom heavier than tellurium, r²SCAN's split-off energies were typically 5% under the measured ones (in Carrier and Wei, arXiv:cond-mat/0403409), while its gaps are usually too narrow, and its spin splittings have had only one test against measurement (Sakano et al., arXiv:1205.3005)."}, "notes": ["The bands, and so the gap, were made self-consistent with spin–orbit coupling, with no atom moved.", "The crystal has an inversion, which with time reversal keeps every level twofold, so no band's spins are split.", "Coordinates of k are in the reciprocal axes of the conventional cell.", "The remaining notes are on the crystal's structure and ground state.", "Without spin–orbit coupling, a narrow gap in r²SCAN+rVV10 of a compound of Sb, Te, Hg or Tl can be too wide as well as too narrow."], "values": {"r²SCAN_gap_without_the_coupling_eV": 0.81, "r²SCAN_gap_with_the_coupling_eV": 0.78, "valence_top_at": "near k = (0.63, 0, 0.02)", "conduction_bottom_at": "near k = (0.37, 0.46, −0.04)", "valence_spin_splitting_meV": 0, "valence_spin_splitting_coefficient_α_eV_Å": 0, "conduction_spin_splitting_meV": 0, "conduction_spin_splitting_coefficient_α_eV_Å": 0}, "structure": {"cell": {"a": 7.094, "b": 11.762, "c": 8.221, "beta": 99.48}, "sites": [["K", "4e", 0, 0.1799, 0.25], ["Au", "4e", 0, 0.4558, 0.25], ["Te", "4e", 0, 0.7865, 0.25], ["Te", "8f", 0.2504, 0.4379, 0.0521]], "relaxed_in": "r²SCAN+rVV10", "starting_structure": "a calculated one, made by putting other elements into a structure from the Materials Project or the Crystallography Open Database and relaxing it with the learned potential PET-OMat"}, "ground_state": {"method": "r²SCAN+rVV10", "program": "dft", "energy_above_hull_meV_per_atom": 31, "magnetic_order": "none"}, "notes_on_the_results": {"notes": ["Without the coupling, neither edge is a threefold level that lies clear of the other bands, so no split-off energy is given."]}, "run_times": {"this_property": ["r²SCAN single point, 2 runs (10 atoms): 14 s (30 k-points) and 28 s (128 k-points) on 4 vCPUs (Intel Xeon).", "r²SCAN single point with band energies, 2 runs (10 atoms, 63 k-points): 14 s (bands at 69 k-points) and 29 s (bands at 137 k-points) on 16 vCPUs (Intel Xeon).", "r²SCAN single point with band energies (10 atoms, 63 k-points, bands at 15 k-points): 25 s on 4 vCPUs (Intel Xeon).", "r²SCAN+SOC single point with band energies (10 atoms, 48 k-points, with a search for the band edges over many further k-points): 33 s on 16 vCPUs (Intel Xeon).", "Together these used 25 vCPU-minutes."]}}